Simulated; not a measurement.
{"formula": "ZnO", "space_group": "P6_3mc", "property": "point defect", "of": {"defect": "Ce on Zn's site"}, "method": {"name": "DD-RSH-CAM supercell at one k-point, with the atoms relaxed from where r²SCAN left them after a search in PBEsol, and corrected for its size, with r²SCAN's changes of energy in a larger supercell of 140 atoms", "program": "VASP 6.6.1, with our DFT code for the band gap and the permittivities, and pydefect 0.10.1 for the correction", "known_error": "Levels of a 4f shell weren't checked against measurement, but in r²SCAN Eu's lay 1.1 and 2.9 eV nearer the valence band, in two crystals, than an empirical model of spectra puts them; those tests had no larger supercell and no relaxation in the hybrid. This method failed a later check on impurities of many sorts, though it would have passed without the cases in Ge. It missed 6 of 24 measured levels, and we allowed at most a fifth. With each missed one put at a band edge, it was off by 19% of the gap on average, and a guess of mid-gap by 28%. That leaves out 82 more, which it hadn't settled or hadn't been run for. Of the 17 in hosts other than Ge it missed 3, and was off by 14%, against that guess's 25%."}, "notes": ["Charges from +2 to 0 were calculated, in a supercell of 72 atoms whose images lie 9.7 Å apart. There, at one mean-value k-point, away from Γ, VASP relaxed eleven defect structures with PBEsol, and then, with r²SCAN, the best at each charge that the defect held. A relaxation stops, often at its first step in the second functional, once it is predicted to gain under 4 meV more in the first or 8 meV in the second, and that gain is counted. One that runs out of steps may have up to 50 meV left. The size correction (after Kumagai and Oba) uses a static permittivity of 8.8 to 9.7 by axis.", "VASP then relaxed the perfect cell and three of the defect's structures in DD-RSH-CAM, on the same lattice. The perfect cell's atoms moved by up to 0.01 Å, which gained 0.01 eV, and the defect's structures were given the same moves beforehand. The valence-band top is the perfect cell's highest level, moved by r²SCAN's step from its k-point to the true top, and the gap of 3.9 eV is DD-RSH-CAM's by our DFT code. DD-RSH-CAM's share of exact exchange falls from 100% at short range to 23% at long range, which is the inverse of the crystal's electronic permittivity, and is half way between at 0.3 Å.", "The remaining notes are on the crystal's structure and ground state.", "The gap of an oxide of Zn, Cd, In or tetravalent Sn in r²SCAN is often half the real one."], "caution": "Some of these results are doubtful; see the notes after them.", "structure": {"cell": {"a": 3.235, "c": 5.212}, "sites": [["Zn", "2b", "1/3", "2/3", 0], ["O", "2b", "1/3", "2/3", 0.3795]], "relaxed_in": "r²SCAN", "starting_structure": "a measured one from the Crystallography Open Database"}, "values": {"stable_charges": null, "transition_levels": null}, "ground_state": {"method": "r²SCAN", "program": "our DFT code", "energy_above_hull_meV_per_atom": 0, "magnetic_order": "none"}, "notes_on_the_results": {"notes": ["With r²SCAN, VASP also relaxed the states that are stable or nearly so in a larger supercell, of 140 atoms whose images lie 12.4 Å apart, and corrected them likewise. That changed their energies by −0.09 eV at +2 and −0.13 eV at +1. DD-RSH-CAM wasn't run in that cell, and its energies at those charges are given the same changes.", "Its levels in DD-RSH-CAM aren't settled, since not every run finished soundly.", "Counting from the valence-band top, the study from r²SCAN's energies, in HSE06's gap of 2.5 eV, has (+2/+1) at 1.66 eV; (+1/0) not settled. That puts (+2/+1) 0.87 eV below HSE06's conduction-band bottom.", "These further numbers aren't settled. By DD-RSH-CAM's own states, at +2 and +1, (+2/+1) lies 1.54 eV below the conduction-band bottom.", "This defect has settled charges or levels only in r²SCAN, so no other functional confirms them.", "Across a series of dopants on Zn's site in this crystal, r²SCAN and HSE06 mostly agree on the trend of the levels that both give as values. Among 14 dopants, 63 pairs of those levels have the same charges and lie at least 5% of the gap apart in some functional, and both put 62 of these pairs in the same order. That leaves out any level that one of them doesn't settle, on which they may agree less. On whether a dopant can turn positive, negative, both or neither anywhere in the gap, they agree for 13 of the 13 whose stable charges both give. DD-RSH-CAM has too few of those levels to be compared."]}, "run_times": {"this_property": ["Our DFT code, r²SCAN DFPT permittivity and Born charges with their ground state (4 atoms, 600 k-points, further k-points of its own for the field's response): 21 s on 4 vCPUs (Intel Xeon).", "Our DFT code, RPA@r²SCAN dielectric matrix at one q-point with its ground state (4 atoms, 18 k-points, 424 empty bands, 150 eV screening cutoff): 4 s on 4 vCPUs (Intel Xeon).", "Our DFT code, DD-RSH-CAM single point (4 atoms, 405 k-points): 11 s on 16 vCPUs (Intel Xeon).", "Our DFT code, DD-RSH-CAM's screened stand-in single point with band energies (4 atoms, 405 k-points, bands at 1 k-point): 10 s on 16 vCPUs (Intel Xeon).", "Our DFT code, r²SCAN single point (4 atoms, 245 k-points): 4 s on 4 vCPUs (Intel Xeon Platinum 8488C).", "Our DFT code, HSE06 single point with band energies (4 atoms, 405 k-points, bands at 1 k-point): 16 s on 16 vCPUs (AMD EPYC).", "Our DFT code, r²SCAN single point with band energies (4 atoms, 486 k-points, bands at 4 k-points): 6 s on 4 vCPUs (Intel Xeon Platinum 8488C).", "Our DFT code, r²SCAN DFPT Γ-point phonons, permittivity and Born charges with their ground state (4 atoms, 600 k-points, further k-points of its own for the field's response): 44 s on 4 vCPUs (Intel Xeon).", "pydefect, finite-size charge corrections, 11 runs: 2 to 3 s each on 4 vCPUs, summing to 29 s.", "Its runs, timed or not, include those on the perfect crystal, and the semilocal search for the defect's structures."]}}